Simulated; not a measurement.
{"formula": "Cs2PuS3", "space_group": "P2_1/m", "property": "refractive index and optical absorption", "method": {"name": "r²SCAN+rVV10 by independent particles, moved to HSE06's gap, without excitons, local fields, phonons or spin–orbit coupling", "program": "dft", "known_error": "We have no test on magnets, and in our tests on 54 other crystals with direct gaps over 1.2 eV, it missed the refractive index measured below the gap by 3% on average."}, "notes": ["Spin–orbit coupling, which is left out, splits a partly filled f shell, and may change the gap and this spectrum markedly.", "The onsets share the error of HSE06's gap. We have no test on such magnets, and in our tests on four magnetic dioxides of actinides HSE06 missed the measured gap by 0.3 eV on average.", "The remaining notes are on the crystal's structure and ground state.", "A partly filled 5f shell has several states in r²SCAN, and a calculation can end in one that is up to 0.1 eV per atom above the lowest, with another gap and another ranking of the magnetic orders.", "r²SCAN puts the filled 5f levels of plutonium too high and the empty ones too low, so the real gap may be much wider than r²SCAN's.", "With spin–orbit coupling a gap in r²SCAN+rVV10 is usually too narrow, so it needn't be nearer the real one than the gap without.", "r²SCAN+rVV10 can choose the wrong magnetic order, or give one to a crystal that really has none."], "caution": "Some of these results are doubtful; see the notes after them.", "values": {"refractive_index_at_long_wavelengths": 2.28, "electronic_permittivity": 5.21, "refractive_index_at_589_nm": 2.57, "refractive_index_at_589_nm_by_polarisation": {"at 31° from c": 2.24, "at 36° from a": 2.66, "along b": 2.78}, "birefringence_at_long_wavelengths": 0.271, "birefringence_at_589_nm": 0.54, "abbe_number": null, "onset_of_direct_absorption_at_1_per_μm_eV": 1.65, "onset_above_band_gap_eV": 0.03, "onset_of_direct_absorption_at_10_per_μm_eV": 2.14, "direct_absorption_at_589_nm_per_μm": 7.0, "efficiency_of_an_ideal_solar_cell_0.5_μm_thick_by_direct_absorption_percent": 29.3}, "structure": {"cell": {"a": 8.403, "b": 4.193, "c": 10.988, "beta": 95.6}, "sites": [["Cs", "2e", 0.0776, 0.25, 0.147], ["Cs", "2e", 0.7563, 0.25, 0.5239], ["Pu", "2e", 0.4174, 0.25, 0.8389], ["S", "2e", 0.1507, 0.25, 0.7048], ["S", "2e", 0.4624, 0.25, 0.2814], ["S", "2e", 0.6776, 0.25, 0.0172]], "relaxed_in": "r²SCAN+rVV10", "starting_structure": "a guess, made by putting other elements into another crystal's structure, and relaxing or resizing it with learned potentials"}, "ground_state": {"method": "r²SCAN+rVV10", "program": "dft", "energy_above_hull_meV_per_atom": 0, "magnetic_order": "ferromagnetic", "kind_of_order_is_decided_in_this_method": false}, "notes_on_the_results": {"notes": ["Every transition is moved up by 0.89 eV, which makes the least direct gap 1.62 eV, as in HSE06. That is also its band gap.", "The transition across r²SCAN+rVV10's least direct gap, at Γ, is forbidden or nearly so: its Kane energy 2|p|²/m is under 0.01 eV. The first transition at that point whose mean Kane energy is 1 eV or more lies 1.56 eV higher.", "The polarisations' onsets lie close together: their spread, from where one reaches 1 per μm to where all do, is 0.08 eV.", "Up to 9 eV, the mean ε₂, smoothed by 0.1 eV, has peaks of 2.7 at 2.7 eV, 3.8 at 4.8 eV and 5.3 at 8.6 eV.", "Light of 589 nm lies above the direct gap, so the index there is the real part of a complex one, which we haven't tested and which can change fast with the wavelength. The mean index rises by 0.1222 from 656 to 486 nm, for an Abbe number of 12.9, which doesn't count, since the crystal absorbs at or near those wavelengths.", "The mean indices, the absorption, its onsets and the efficiency are from n and k averaged over the three principal polarisations, whose permittivities are the eigenvalues of the complex tensor. The electronic permittivity is the mean of those eigenvalues in the static limit, and so needn't be the mean index squared. At 589 nm the three polarisations have indices of 2.31, 2.61 and 2.78, and coefficients 4πk/λ of 2.7, 12 and 6.4 per μm. The principal polarisations aren't all linear here, so their indices differ from those of linear ones, which give the birefringence. Where the polarisations differ much, a real film or powder can be far from their mean, depending on its grains' size and orientation.", "Sunlight (AM1.5G) offers 24.7 mA/cm² above the band gap of 1.62 eV, of which a film 500 nm thick on a mirror, with no reflection at its front, absorbs 24.0. With only the radiative loss of a perfect absorber with that gap, a film's efficiency would be 29.3%. That is as uncertain as the absorption near the edge.", "The shift exceeds the gap that it corrects, so the strength of the absorption near the edge is uncertain. Where that absorption is strong, the index is uncertain too, even at long wavelengths. In a magnet one shift for all transitions is crude, and those within an ion's own shell, which colour many such crystals, are missing. With Pu, spin–orbit coupling could lower the edge by anything from almost nothing to about 1.2 eV, and no value from this spectrum is corrected for that. If p, d or f levels of Pu form a band edge, spin–orbit coupling mixes them, which can brighten a weak or forbidden transition, though not one that parity forbids. r²SCAN+rVV10 misplaces the f levels of Pu, so the transitions from or to them are unreliable.", "The remaining notes are on the crystal's structure and ground state.", "The ground state's moments on plutonium are the spins alone, without the orbital moments that spin–orbit coupling brings. The real moments on plutonium, and their order, may be quite different, or they may vanish.", "The magnetic order is undecided, since the lowest states are too close to rank with confidence."]}, "run_times": {"this_property": ["HSE06 single point with band energies, 2 runs (12 atoms, 30 k-points, bands at 10 k-points, spin-polarised): 5.8 to 9.8 min each on 16 vCPUs.", "PBEsol+U single point, 2 runs (12 atoms, 8 k-points, spin-polarised): 15 to 44 s each on 4 vCPUs (Intel Xeon).", "PBEsol+U search for the lowest filling of the orbitals (12 atoms, 8 k-points, spin-polarised, light settings): 91 s on 4 vCPUs (Intel Xeon).", "r²SCAN+rVV10 single point with independent-particle optics, 2 runs (12 atoms, 120 k-points, spin-polarised): 2.2 min (1 k-point for the optics, 44 empty bands) and 12 min (91 empty bands, k·p interpolation between the k-points) on 16 vCPUs (Intel Xeon).", "Together these used 8.1 vCPU-hours."]}}